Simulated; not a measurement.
{"material": "monolayer ZrNCl on Co(10-10)", "family": "contacts to monolayer semiconductors", "design": {"channel": "ZrNCl", "contact": "Co", "face": "(10-10)"}, "system": "monolayer ZrNCl on Co(10-10)", "channel": "ZrNCl", "contact": "Co", "contact_structure": "hcp", "contact_face": "(10-10)", "method": "One unstrained sheet on a slab of the contact, relaxed in r²SCAN+rVV10 by our DFT code, with 0.1 eV of Gaussian smearing, from a structure that the learned potential PET-MAD had chosen and relaxed. The free sheet's HSE06 band edges, with spin–orbit shifts from r²SCAN in VASP, are placed by the electrostatic potential at the sheet's innermost atoms. The values are the cells' weighted mean.", "check_against_measurements": {"summary": "Against published spectra of 18 monolayers on clean conductors (such as those of Bruix et al.), hole barriers were 0.20 eV off (root mean square, and 0.64 at worst), and the change from one channel to another 0.13 eV off, while three monolayer transistors' electron barriers (Xing et al. and Liu et al.) were 0.16 to 0.63 eV under the calculated ones. The change from one contact to another is much less sure: in those spectra it was 0.23 eV off, no better than predicting no change (0.20), and in devices, mostly of thicker flakes that were calculated as one sheet, it was 0.34 eV off against 0.42, a gain that rests on one laboratory's series, with only 5 of 14 large calculated changes measured at half their size or more. One more measured contact gave no result, as its relaxation didn't settle. A later comparison, with one spectrum each of MoSSe, WSSe, PtTe₂, phosphorene, arsenene and PbI₂ (such as that of Sakano et al.), was worse: their hole barriers were 0.38 eV off (0.73 for phosphorene), and a change of channel 0.41 eV, against 0.73 for predicting none. Beyond those, only the dichalcogenides of Mo and W, PtSe₂, InSe and GaSe were compared. The other properties, the metallic compounds and most of the other contacts weren't.", "properties": {"electron barrier": {"bar": "missed, with an error of 0.23 eV in a change of contact in spectra, against 0.20 for predicting no change, though it met the bar in devices and, over all the spectra, for a change of channel", "least_change_taken_as_resolved": "0.45 eV"}, "hole barrier": {"bar": "missed, with an error of 0.23 eV in a change of contact in spectra, against 0.20 for predicting no change, though it met the bar in devices and, over all the spectra, for a change of channel", "least_change_taken_as_resolved": "0.45 eV"}}, "failed": {"a barrier's change between two contacts, against spectra": "an error in a change of 0.23 eV, against a bar of 0.40 and 0.20 for predicting no change, though it beat that against devices"}}, "limits": "This is an ideal, clean and static contact to an undoped sheet, unlike a metal that is evaporated straight onto one. The free sheet's edges are moved rigidly, which leaves out the contact's screening of the gap and the mixing of their states. Barriers read from transistors can be far lower. Only pure Fe, Co and Ni have spin, and no charge density wave is looked for, though a contact's free top layer can relax into one. The sheet can shift one thin slab's work function by up to about 0.3 eV.", "definitions": "The electron barrier is the sheet's conduction edge less the Fermi level, and the hole barrier the Fermi level less its valence edge. The spacing is between the two facing planes of atoms. The work of separation parts the two without letting either relax.", "free_sheet": {"structure": "β", "lattice_A": [3.604, 3.604], "ionisation_energy_eV": 7.379, "electron_affinity_eV": 4.498}, "values": {"electron_barrier_eV": 0.137, "hole_barrier_eV": 2.744, "work_function_of_slab_underside_eV": 4.842, "vacuum_level_change_on_adding_sheet_eV": -0.142, "rigid_work_of_separation_J_per_m2": 0.439, "spacing_between_outer_planes_A": 2.692}, "cells": [{"contact_thickness": "8 planes", "contact_strains": [0.0314, -0.0325], "area_A2": 78.73, "weight": 0.5, "values": {"electron_barrier_eV": 0.136, "hole_barrier_eV": 2.745, "work_function_of_slab_underside_eV": 4.849, "vacuum_level_change_on_adding_sheet_eV": -0.149, "rigid_work_of_separation_J_per_m2": 0.445, "spacing_between_outer_planes_A": 2.672}, "largest_force_eV_per_A": 0.038, "structure_from_learned_potential": {"cell_A": [[-1.802, 9.363, 0.0], [-7.207, -6.242, 0.0], [0.0, 0.0, 29.367]], "symbols": ["Zr", "Zr", "N", "N", "Cl", "Cl", "Zr", "Zr", "N", "N", "Cl", "Cl", "Zr", "Zr", "N", "N", "Cl", "Cl", "Zr", "Zr", "N", "N", "Cl", "Cl", "Zr", "Zr", "N", "N", "Cl", "Cl", "Zr", "Zr", "N", "N", "Cl", "Cl", "Zr", "Zr", "N", "N", "Cl", "Cl", "Co", "Co", "Co", "Co", "Co", "Co", "Co", "Co", "Co", "Co", "Co", "Co", "Co", "Co", "Co", "Co", "Co", "Co", "Co", "Co", "Co", "Co", "Co", "Co", "Co", "Co", "Co", "Co", "Co", "Co", "Co", "Co", "Co", "Co", "Co", "Co", "Co", "Co", "Co", "Co", "Co", "Co", "Co", "Co", "Co", "Co", "Co", "Co", "Co", "Co", "Co", "Co", "Co", "Co", "Co", "Co", "Co", "Co", "Co", "Co", "Co", "Co", "Co", "Co"], "positions_A": [[-8.987, -2.837, 20.568], [-7.183, -1.809, 17.959], [-9.002, -2.843, 18.374], [-7.18, -1.814, 20.103], [-8.985, -0.763, 22.367], [-8.91, -0.838, 16.057], [-10.783, 0.291, 20.56], [-8.967, 1.319, 17.969], [-10.777, 0.285, 18.348], [-8.98, 1.316, 20.113], [-10.795, 2.365, 22.362], [-10.752, 2.269, 15.996], [-7.178, 0.276, 20.566], [-5.407, 1.332, 17.951], [-7.184, 0.267, 18.39], [-5.382, 1.335, 20.085], [-7.176, 2.369, 22.358], [-7.199, 2.376, 16.177], [-8.988, 3.402, 20.569], [-7.199, 4.444, 17.959], [-9.004, 3.389, 18.388], [-7.185, 4.446, 20.091], [-8.985, 5.478, 22.361], [-8.985, 5.458, 16.176], [-3.581, 0.294, 20.546], [-1.766, 1.333, 17.962], [-3.582, 0.302, 18.311], [-1.785, 1.322, 20.102], [-3.591, 2.367, 22.357], [-3.53, 2.4, 15.916], [-5.375, 3.416, 20.55], [-3.566, 4.456, 17.955], [-5.362, 3.428, 18.336], [-3.578, 4.455, 20.098], [-5.385, 5.496, 22.352], [-5.395, 5.593, 15.999], [-7.17, 6.532, 20.551], [-5.371, 7.575, 17.941], [-7.159, 6.538, 18.354], [-5.368, 7.583, 20.081], [-7.175, 8.61, 22.352], [-7.293, 8.704, 16.029], [-0.974, 4.763, 13.672], [-2.714, 3.126, 13.648], [0.014, 0.014, 13.591], [-4.503, 1.561, 13.634], [-1.819, -1.506, 13.684], [-6.238, -0.072, 13.675], [-3.589, -3.166, 13.693], [-5.43, -4.678, 13.594], [-5.856, -2.356, 13.088], [-0.459, 2.361, 13.109], [-6.754, 2.335, 13.109], [-2.245, 0.793, 13.073], [-1.349, 7.046, 13.086], [-4.04, -0.79, 13.088], [-3.168, 5.483, 13.087], [-4.969, 3.898, 13.076], [-7.207, -0.78, 11.662], [-1.802, 3.901, 11.662], [-6.306, -5.462, 11.662], [-3.604, 2.341, 11.662], [-0.901, -0.78, 11.662], [-5.406, 0.78, 11.662], [-2.703, -2.341, 11.662], [-4.505, -3.901, 11.662], [-4.955, -1.56, 11.028], [-6.757, -3.121, 11.028], [-5.856, 3.121, 11.028], [-1.351, 1.56, 11.028], [-7.658, 1.56, 11.028], [-3.153, 0.0, 11.028], [-2.252, 6.242, 11.028], [-4.054, 4.681, 11.028], [-6.306, 0.0, 9.583], [-0.901, 4.681, 9.583], [-5.406, -4.681, 9.583], [-2.703, 3.121, 9.583], [0.0, 0.0, 9.583], [-4.505, 1.56, 9.583], [-1.802, -1.56, 9.583], [-3.604, -3.121, 9.583], [-4.054, -0.78, 8.979], [-5.856, -2.341, 8.979], [-4.955, 3.901, 8.979], [-0.45, 2.341, 8.979], [-6.757, 2.341, 8.979], [-2.252, 0.78, 8.979], [-1.351, 7.022, 8.979], [-3.153, 5.462, 8.979], [-5.406, 0.78, 7.5], [-7.207, -0.78, 7.5], [-4.505, -3.901, 7.5], [-1.802, 3.901, 7.5], [-6.306, -5.462, 7.5], [-3.604, 2.341, 7.5], [-0.901, -0.78, 7.5], [-2.703, -2.341, 7.5], [-3.153, 0.0, 7.0], [-4.955, -1.56, 7.0], [-4.054, 4.681, 7.0], [-6.757, -3.121, 7.0], [-5.856, 3.121, 7.0], [-1.351, 1.56, 7.0], [-7.658, 1.56, 7.0], [-2.252, 6.242, 7.0]]}, "structure_after_dft": {"cell_A": [[-1.802, 9.363, 0.0], [-7.207, -6.242, 0.0], [0.0, 0.0, 29.367]], "symbols": ["Zr", "Zr", "N", "N", "Cl", "Cl", "Zr", "Zr", "N", "N", "Cl", "Cl", "Zr", "Zr", "N", "N", "Cl", "Cl", "Zr", "Zr", "N", "N", "Cl", "Cl", "Zr", "Zr", "N", "N", "Cl", "Cl", "Zr", "Zr", "N", "N", "Cl", "Cl", "Zr", "Zr", "N", "N", "Cl", "Cl", "Co", "Co", "Co", "Co", "Co", "Co", "Co", "Co", "Co", "Co", "Co", "Co", "Co", "Co", "Co", "Co", "Co", "Co", "Co", "Co", "Co", "Co", "Co", "Co", "Co", "Co", "Co", "Co", "Co", "Co", "Co", "Co", "Co", "Co", "Co", "Co", "Co", "Co", "Co", "Co", "Co", "Co", "Co", "Co", "Co", "Co", "Co", "Co", "Co", "Co", "Co", "Co", "Co", "Co", "Co", "Co", "Co", "Co", "Co", "Co", "Co", "Co", "Co", "Co"], "positions_A": [[-8.984, -2.837, 20.807], [-7.182, -1.799, 18.206], [-8.988, -2.84, 18.63], [-7.181, -1.8, 20.358], [-8.984, -0.756, 22.611], [-8.962, -0.779, 16.359], [-10.784, 0.287, 20.803], [-8.976, 1.322, 18.206], [-10.784, 0.285, 18.621], [-8.983, 1.323, 20.359], [-10.787, 2.367, 22.609], [-10.777, 2.33, 16.321], [-7.18, 0.284, 20.808], [-5.389, 1.329, 18.201], [-7.18, 0.282, 18.639], [-5.378, 1.331, 20.349], [-7.177, 2.368, 22.608], [-7.194, 2.372, 16.386], [-8.984, 3.404, 20.808], [-7.19, 4.445, 18.202], [-8.99, 3.399, 18.634], [-7.182, 4.446, 20.351], [-8.981, 5.484, 22.61], [-8.976, 5.476, 16.386], [-3.577, 0.288, 20.798], [-1.77, 1.328, 18.202], [-3.576, 0.291, 18.609], [-1.777, 1.324, 20.355], [-3.58, 2.367, 22.607], [-3.559, 2.372, 16.304], [-5.377, 3.41, 20.798], [-3.571, 4.452, 18.201], [-5.372, 3.416, 18.613], [-3.576, 4.45, 20.353], [-5.38, 5.489, 22.606], [-5.384, 5.522, 16.316], [-7.178, 6.528, 20.802], [-5.379, 7.571, 18.198], [-7.174, 6.531, 18.626], [-5.377, 7.573, 20.349], [-7.177, 8.61, 22.607], [-7.22, 8.636, 16.348], [-0.92, 4.698, 13.684], [-2.712, 3.118, 13.666], [0.01, -0.007, 13.642], [-4.493, 1.558, 13.656], [-1.799, -1.548, 13.704], [-6.286, -0.022, 13.687], [-3.601, -3.139, 13.71], [-5.412, -4.678, 13.642], [-5.857, -2.344, 12.982], [-0.462, 2.353, 12.998], [-6.746, 2.328, 12.999], [-2.247, 0.78, 12.974], [-1.347, 7.021, 12.982], [-4.038, -0.797, 12.982], [-3.166, 5.473, 12.981], [-4.959, 3.899, 12.975], [-7.207, -0.78, 11.61], [-1.802, 3.901, 11.61], [-6.306, -5.462, 11.61], [-3.604, 2.341, 11.61], [-0.901, -0.78, 11.61], [-5.406, 0.78, 11.61], [-2.703, -2.341, 11.61], [-4.505, -3.901, 11.61], [-4.955, -1.56, 10.854], [-6.757, -3.121, 10.854], [-5.856, 3.121, 10.854], [-1.351, 1.56, 10.854], [-7.658, 1.56, 10.854], [-3.153, 0.0, 10.854], [-2.252, 6.242, 10.854], [-4.054, 4.681, 10.854], [-6.306, 0.0, 9.437], [-0.901, 4.681, 9.437], [-5.406, -4.681, 9.437], [-2.703, 3.121, 9.437], [0.0, 0.0, 9.437], [-4.505, 1.56, 9.437], [-1.802, -1.56, 9.437], [-3.604, -3.121, 9.437], [-4.054, -0.78, 8.683], [-5.856, -2.341, 8.683], [-4.955, 3.901, 8.683], [-0.45, 2.341, 8.683], [-6.757, 2.341, 8.683], [-2.252, 0.78, 8.683], [-1.351, 7.022, 8.683], [-3.153, 5.462, 8.683], [-5.406, 0.78, 7.275], [-7.207, -0.78, 7.275], [-4.505, -3.901, 7.275], [-1.802, 3.901, 7.275], [-6.306, -5.462, 7.275], [-3.604, 2.341, 7.275], [-0.901, -0.78, 7.275], [-2.703, -2.341, 7.275], [-3.153, 0.0, 6.628], [-4.955, -1.56, 6.628], [-4.054, 4.681, 6.628], [-6.757, -3.121, 6.628], [-5.856, 3.121, 6.628], [-1.351, 1.56, 6.628], [-7.658, 1.56, 6.628], [-2.252, 6.242, 6.628]]}}, {"contact_thickness": "10 planes", "contact_strains": [0.0314, -0.0325], "area_A2": 78.73, "weight": 0.5, "values": {"electron_barrier_eV": 0.138, "hole_barrier_eV": 2.744, "work_function_of_slab_underside_eV": 4.835, "vacuum_level_change_on_adding_sheet_eV": -0.135, "rigid_work_of_separation_J_per_m2": 0.434, "spacing_between_outer_planes_A": 2.712}, "largest_force_eV_per_A": 0.013, "structure_from_learned_potential": {"cell_A": [[-1.802, 9.363, 0.0], [-7.207, -6.242, 0.0], [0.0, 0.0, 31.44]], "symbols": ["Zr", "Zr", "N", "N", "Cl", "Cl", "Zr", "Zr", "N", "N", "Cl", "Cl", "Zr", "Zr", "N", "N", "Cl", "Cl", "Zr", "Zr", "N", "N", "Cl", "Cl", "Zr", "Zr", "N", "N", "Cl", "Cl", "Zr", "Zr", "N", "N", "Cl", "Cl", "Zr", "Zr", "N", "N", "Cl", "Cl", "Co", "Co", "Co", "Co", "Co", "Co", "Co", "Co", "Co", "Co", "Co", "Co", "Co", "Co", "Co", "Co", "Co", "Co", "Co", "Co", "Co", "Co", "Co", "Co", "Co", "Co", "Co", "Co", "Co", "Co", "Co", "Co", "Co", "Co", "Co", "Co", "Co", "Co", "Co", "Co", "Co", "Co", "Co", "Co", "Co", "Co", "Co", "Co", "Co", "Co", "Co", "Co", "Co", "Co", "Co", "Co", "Co", "Co", "Co", "Co", "Co", "Co", "Co", "Co", "Co", "Co", "Co", "Co", "Co", "Co", "Co", "Co", "Co", "Co", "Co", "Co", "Co", "Co", "Co", "Co"], "positions_A": [[-10.832, 1.833, 22.643], [-9.045, 2.876, 20.032], [-10.848, 1.82, 20.462], [-9.03, 2.878, 22.163], [-10.83, 3.909, 24.434], [-10.83, 3.888, 18.251], [-12.634, 4.956, 22.64], [-10.831, 5.984, 20.031], [-12.65, 4.949, 20.446], [-10.828, 5.979, 22.175], [-12.631, 7.03, 24.44], [-12.554, 6.956, 18.131], [-9.015, 4.964, 22.623], [-7.213, 6.005, 20.016], [-9.003, 4.971, 20.424], [-7.212, 6.014, 22.154], [-9.02, 7.04, 24.424], [-9.14, 7.142, 18.091], [-10.824, 8.069, 22.639], [-9.054, 9.126, 20.024], [-10.828, 8.06, 20.462], [-9.028, 9.13, 22.158], [-10.822, 10.163, 24.431], [-10.849, 10.173, 18.25], [-5.419, 4.963, 22.634], [-3.604, 5.992, 20.043], [-5.413, 4.957, 20.422], [-3.616, 5.989, 22.186], [-5.432, 7.038, 24.435], [-5.387, 6.938, 18.073], [-7.228, 8.087, 22.619], [-5.413, 9.124, 20.035], [-7.229, 8.095, 20.382], [-5.432, 9.115, 22.175], [-7.238, 10.16, 24.43], [-7.175, 10.184, 17.98], [-9.022, 11.21, 22.623], [-7.213, 12.25, 20.029], [-9.009, 11.222, 20.407], [-7.224, 12.249, 22.172], [-9.032, 13.289, 24.425], [-9.037, 13.385, 18.071], [-0.831, 4.604, 15.769], [-2.783, 3.206, 15.759], [-0.024, 0.003, 15.682], [-4.515, 1.567, 15.731], [-1.785, -1.551, 15.68], [-6.306, 0.004, 15.728], [-3.626, -3.062, 15.772], [-5.392, -4.727, 15.777], [-5.844, -2.349, 15.155], [-0.452, 2.325, 15.156], [-6.772, 2.338, 15.144], [-2.261, 0.799, 15.179], [-1.35, 7.017, 15.177], [-4.047, -0.767, 15.142], [-3.152, 5.485, 15.156], [-4.973, 3.923, 15.156], [-7.207, -0.78, 13.759], [-1.802, 3.901, 13.759], [-6.306, -5.462, 13.759], [-3.604, 2.341, 13.759], [-0.901, -0.78, 13.759], [-5.406, 0.78, 13.759], [-2.703, -2.341, 13.759], [-4.505, -3.901, 13.759], [-4.955, -1.56, 13.099], [-6.757, -3.121, 13.099], [-5.856, 3.121, 13.099], [-1.351, 1.56, 13.099], [-7.658, 1.56, 13.099], [-3.153, 0.0, 13.099], [-2.252, 6.242, 13.099], [-4.054, 4.681, 13.099], [-6.306, 0.0, 11.667], [-0.901, 4.681, 11.667], [-5.406, -4.681, 11.667], [-2.703, 3.121, 11.667], [0.0, 0.0, 11.667], [-4.505, 1.56, 11.667], [-1.802, -1.56, 11.667], [-3.604, -3.121, 11.667], [-4.054, -0.78, 11.032], [-5.856, -2.341, 11.032], [-4.955, 3.901, 11.032], [-0.45, 2.341, 11.032], [-6.757, 2.341, 11.032], [-2.252, 0.78, 11.032], [-1.351, 7.022, 11.032], [-3.153, 5.462, 11.032], [-5.406, 0.78, 9.591], [-7.207, -0.78, 9.591], [-4.505, -3.901, 9.591], [-1.802, 3.901, 9.591], [-6.306, -5.462, 9.591], [-3.604, 2.341, 9.591], [-0.901, -0.78, 9.591], [-2.703, -2.341, 9.591], [-3.153, 0.0, 8.969], [-4.955, -1.56, 8.969], [-4.054, 4.681, 8.969], [-6.757, -3.121, 8.969], [-5.856, 3.121, 8.969], [-1.351, 1.56, 8.969], [-7.658, 1.56, 8.969], [-2.252, 6.242, 8.969], [-4.505, 1.56, 7.511], [-6.306, 0.0, 7.511], [-3.604, -3.121, 7.511], [-0.901, 4.681, 7.511], [-5.406, -4.681, 7.511], [-2.703, 3.121, 7.511], [0.0, 0.0, 7.511], [-1.802, -1.56, 7.511], [-2.252, 0.78, 7.0], [-4.054, -0.78, 7.0], [-3.153, 5.462, 7.0], [-5.856, -2.341, 7.0], [-4.955, 3.901, 7.0], [-0.45, 2.341, 7.0], [-6.757, 2.341, 7.0], [-1.351, 7.022, 7.0]]}, "structure_after_dft": {"cell_A": [[-1.802, 9.363, 0.0], [-7.207, -6.242, 0.0], [0.0, 0.0, 31.44]], "symbols": ["Zr", "Zr", "N", "N", "Cl", "Cl", "Zr", "Zr", "N", "N", "Cl", "Cl", "Zr", "Zr", "N", "N", "Cl", "Cl", "Zr", "Zr", "N", "N", "Cl", "Cl", "Zr", "Zr", "N", "N", "Cl", "Cl", "Zr", "Zr", "N", "N", "Cl", "Cl", "Zr", "Zr", "N", "N", "Cl", "Cl", "Co", "Co", "Co", "Co", "Co", "Co", "Co", "Co", "Co", "Co", "Co", "Co", "Co", "Co", "Co", "Co", "Co", "Co", "Co", "Co", "Co", "Co", "Co", "Co", "Co", "Co", "Co", "Co", "Co", "Co", "Co", "Co", "Co", "Co", "Co", "Co", "Co", "Co", "Co", "Co", "Co", "Co", "Co", "Co", "Co", "Co", "Co", "Co", "Co", "Co", "Co", "Co", "Co", "Co", "Co", "Co", "Co", "Co", "Co", "Co", "Co", "Co", "Co", "Co", "Co", "Co", "Co", "Co", "Co", "Co", "Co", "Co", "Co", "Co", "Co", "Co", "Co", "Co", "Co", "Co"], "positions_A": [[-10.827, 1.835, 22.953], [-9.032, 2.876, 20.346], [-10.833, 1.831, 20.779], [-9.025, 2.876, 22.497], [-10.824, 3.916, 24.756], [-10.819, 3.908, 18.532], [-12.628, 4.957, 22.952], [-10.824, 5.995, 20.348], [-12.632, 4.955, 20.775], [-10.824, 5.995, 22.502], [-12.627, 7.037, 24.757], [-12.603, 7.016, 18.501], [-9.02, 4.959, 22.947], [-7.22, 6.001, 20.34], [-9.016, 4.961, 20.77], [-7.218, 6.003, 22.494], [-9.019, 7.041, 24.752], [-9.055, 7.065, 18.494], [-10.823, 8.078, 22.952], [-9.03, 9.122, 20.343], [-10.824, 8.076, 20.782], [-9.021, 9.124, 22.494], [-10.821, 10.16, 24.754], [-10.837, 10.167, 18.531], [-5.419, 4.959, 22.948], [-3.61, 5.995, 20.348], [-5.418, 4.958, 20.765], [-3.617, 5.995, 22.503], [-5.422, 7.039, 24.755], [-5.409, 7.006, 18.465], [-7.221, 8.081, 22.943], [-5.414, 9.122, 20.346], [-7.219, 8.083, 20.755], [-5.421, 9.119, 22.5], [-7.224, 10.161, 24.753], [-7.209, 10.164, 18.454], [-9.022, 11.203, 22.944], [-7.216, 12.244, 20.343], [-9.017, 11.21, 20.759], [-7.22, 12.242, 22.498], [-9.023, 13.282, 24.752], [-9.029, 13.314, 18.46], [-0.885, 4.664, 15.792], [-2.721, 3.138, 15.788], [-0.005, 0.0, 15.749], [-4.516, 1.562, 15.769], [-1.797, -1.561, 15.751], [-6.296, -0.003, 15.766], [-3.604, -3.107, 15.808], [-5.405, -4.696, 15.811], [-5.844, -2.354, 15.091], [-0.454, 2.338, 15.092], [-6.762, 2.338, 15.086], [-2.263, 0.792, 15.107], [-1.341, 7.009, 15.107], [-4.049, -0.778, 15.086], [-3.149, 5.463, 15.092], [-4.968, 3.913, 15.091], [-7.207, -0.78, 13.718], [-1.802, 3.901, 13.718], [-6.306, -5.462, 13.718], [-3.604, 2.341, 13.718], [-0.901, -0.78, 13.718], [-5.406, 0.78, 13.718], [-2.703, -2.341, 13.718], [-4.505, -3.901, 13.718], [-4.955, -1.56, 12.956], [-6.757, -3.121, 12.956], [-5.856, 3.121, 12.956], [-1.351, 1.56, 12.956], [-7.658, 1.56, 12.956], [-3.153, 0.0, 12.956], [-2.252, 6.242, 12.956], [-4.054, 4.681, 12.956], [-6.306, 0.0, 11.55], [-0.901, 4.681, 11.55], [-5.406, -4.681, 11.55], [-2.703, 3.121, 11.55], [0.0, 0.0, 11.55], [-4.505, 1.56, 11.55], [-1.802, -1.56, 11.55], [-3.604, -3.121, 11.55], [-4.054, -0.78, 10.802], [-5.856, -2.341, 10.802], [-4.955, 3.901, 10.802], [-0.45, 2.341, 10.802], [-6.757, 2.341, 10.802], [-2.252, 0.78, 10.802], [-1.351, 7.022, 10.802], [-3.153, 5.462, 10.802], [-5.406, 0.78, 9.395], [-7.207, -0.78, 9.395], [-4.505, -3.901, 9.395], [-1.802, 3.901, 9.395], [-6.306, -5.462, 9.395], [-3.604, 2.341, 9.395], [-0.901, -0.78, 9.395], [-2.703, -2.341, 9.395], [-3.153, 0.0, 8.639], [-4.955, -1.56, 8.639], [-4.054, 4.681, 8.639], [-6.757, -3.121, 8.639], [-5.856, 3.121, 8.639], [-1.351, 1.56, 8.639], [-7.658, 1.56, 8.639], [-2.252, 6.242, 8.639], [-4.505, 1.56, 7.236], [-6.306, 0.0, 7.236], [-3.604, -3.121, 7.236], [-0.901, 4.681, 7.236], [-5.406, -4.681, 7.236], [-2.703, 3.121, 7.236], [0.0, 0.0, 7.236], [-1.802, -1.56, 7.236], [-2.252, 0.78, 6.585], [-4.054, -0.78, 6.585], [-3.153, 5.462, 6.585], [-5.856, -2.341, 6.585], [-4.955, 3.901, 6.585], [-0.45, 2.341, 6.585], [-6.757, 2.341, 6.585], [-1.351, 7.022, 6.585]]}}], "notes_on_the_results": {"notes": ["in the slab's own method the sheet's conduction edge lies at −0.12 eV from the Fermi level, so with 0.1 eV of smearing electrons enter that band and hold the Fermi level there; the electron barrier uses HSE06's edge with its spin–orbit shift, which lies at +0.26 eV from that one"]}, "run_times": ["starting structure from the learned potential PET-MAD, 2 runs (106 to 122 atoms): 74 to 110 s each on 16 vCPUs (AMD EPYC, Intel Xeon).", "r²SCAN+rVV10 relaxation in our DFT code, 2 runs (106 to 122 atoms): 1,224 to 2,443 s each on 60 vCPUs (AMD EPYC).", "r²SCAN+rVV10 single point in our DFT code, 2 runs (106 to 122 atoms): 2,056 to 12,365 s each on 60 vCPUs (AMD EPYC, Intel Xeon).", "r²SCAN+rVV10 single points on the whole and its two parts in our DFT code, 2 runs (106 to 122 atoms): 820 to 897 s each on 60 vCPUs (AMD EPYC, Intel Xeon)."]}